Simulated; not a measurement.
{"formula": "Sr4AgZn", "space_group": "P4/mmm", "property": "plasma frequency and Fermi velocity", "method": {"name": "r²SCAN", "program": "The DFT code and BoltzTraP2 26.3.1", "known_error": "In our tests on 28 metals, its plasma frequencies missed the measured ones by 13% in the median and were mostly too high, most of all in the magnets Fe and FeSn, at 1.7 and 2.6 times the measured."}, "notes": ["BoltzTraP2 interpolated the bands from 598 irreducible k-points. The sums over the Fermi surface are at 300 K, without spin–orbit coupling. The plasma frequency is Drude's, unscreened. All electrons are taken to have one mean free path λ, which isn't calculated. Correlations that make electrons heavier are left out."], "values": {"plasma_frequency_eV": 3.62, "rms_fermi_velocity_1e5_m_per_s": 4.53, "resistivity_times_mean_free_path_1e-16_ohm_m2": 18.9, "lowest_plasma_frequency_eV": 3.43, "highest_plasma_frequency_eV": 3.98, "resistivity_times_mean_free_path_along_best_axis_1e-16_ohm_m2": 18.9, "resistivity_times_mean_free_path_along_worst_axis_1e-16_ohm_m2": 19.1}, "structure": {"cell": {"a": 3.964, "c": 14.365}, "sites": [["Sr", "2g", 0, 0, 0.3701], ["Sr", "2h", 0.5, 0.5, 0.1318], ["Ag", "1a", 0, 0, 0], ["Zn", "1d", 0.5, 0.5, 0.5]], "relaxed_in": "r²SCAN", "starting_structure": "a calculated one from the Alexandria database"}, "ground_state": {"method": "r²SCAN", "program": "dft", "energy_above_hull_meV_per_atom": 25, "magnetic_order": "none"}, "notes_on_the_results": {"notes": ["The plasma frequency is 3.43 eV in the ab plane and 3.98 along c, with a root mean square of 3.62. On their own k-mesh, these sums have 0.92 states per eV and atom at the Fermi level.", "The resistivity times λ is 18.9 × 10⁻¹⁶ Ω m² in the ab plane and 19.1 along c, with a harmonic mean of 18.9."]}, "run_times": {"this_property": ["r²SCAN single point with band energies, 2 runs (6 atoms, 196 k-points): 15 s (bands at 45 k-points) and 15 s (bands at 98 k-points) on 4 vCPUs (AMD EPYC).", "r²SCAN single point with band energies, 5 runs (6 atoms, 196 k-points): from 8 s (bands at 255 k-points) to 11 s (bands at 598 k-points) on 16 vCPUs (AMD EPYC), summing to 49 s.", "BoltzTraP2, band interpolation and Boltzmann transport, 4 runs (6 atoms, 5 bands): from 6 s (45 irreducible k-points) to 8 s (598 irreducible k-points) on 4 vCPUs (AMD EPYC), summing to 28 s.", "Together these used 17 vCPU-minutes."]}}